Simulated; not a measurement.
{"material": "amorphous Al₂SiO₅", "defect": "H in place of O", "method": "These results are calculated by density functional theory, in the hybrid HSE06 unless a key names another functional. The film is modelled by 6 periodic cells, with no surface, which were chosen from 8 for a low energy, a wide gap and few dangling bonds. First the learned potential PET-MAD-S 1.6 quenched them from the melt at about 70 K/ps, with springs to keep hot anions from pairing. r²SCAN then aged each by keeping whichever of over 100 local disturbances lowered it, and r²SCAN+rVV10 relaxed it to zero stress. Plain r²SCAN then relaxed its atoms once more. Each site is a random O atom of a cell. The film only relaxes about the defect, and isn't melted or annealed with it, so an impurity that was there during growth may be bonded otherwise. Our plane-wave PAW DFT code relaxed each charge at fixed volume and spin, first in r²SCAN (500 eV) from distorted starts and from the neighbouring charges' structures, and then in HSE06 (450 eV) from the best of those, at the k-point (¼, ¼, ¼), with Γ too for the band edges. Spin–orbit coupling and zero-point motion are left out. Charged cells have Kumagai and Oba's correction, and vertical levels that of Gake et al., both in our own code, with the film's dielectric constants from perturbation theory in r²SCAN, at Γ in one to three of its cells.", "known_error": "In our tests, mostly on vacancies, H and main-group guests in oxides and nitrides, a site's thermodynamic level in HSE06 moved by 0.05 eV in VASP at the same structures (root mean square), by 0.2 in a cell four times as large, and by 0.2 with 60% more starts, which moved a mean of six sites by 0.1. Most hardly moved, and a few by 1 eV or more. Those starts moved HSE06's vertical levels by 0.4 eV, and formation energies in both HSE06 and r²SCAN by 0.2, apart from two sites in Si₃N₄. Where we compared them, HSE06's gaps of such cells lay from about 1.5 eV under measured ones (SiO₂ and AlN) to about 1 over (Nb₂O₅), so whether a level near an edge is in a real film's gap isn't settled.", "check_against_measurements": "In HSE06, eleven vertical levels in amorphous oxides were 0.9 eV from measured absorption, photoemission and detrapping energies (root mean square), which misses our bar of 0.6, though an absorption also has the attraction that these leave out. The error in a change was 1.2 eV, against 2.1 for predicting none. HSE06's thermodynamic levels in two silicate glasses failed against redox potentials in melts: under 80% of pairs were in order, and changes were worse than predicting none. A melt compensates each charge and these cells don't, and the errors follow the defect's charge, by about 1 eV for each unit.", "warnings": ["Some of these results are doubtful; see the notes after them."], "definitions": "A level is the Fermi level at which two relaxed charges are equal in energy, whatever barrier lies between them. A vertical level keeps the atoms of its first charge, and has no attraction between electron and hole. Each method's edges are its own highest filled and lowest empty levels of the same cell with nothing added. They can be tail states, and they and the film's own traps can lie on the miscoordinated atoms that a fast quench leaves. U is the level at which a charge gains an electron less that at which it loses one. It is given only at sites where every carrier is on or beside the defect, so its mean needn't be the difference of the mean levels. A carrier counts as spread if under about half of it lies in a sphere of 15 atoms' volume. So small a cell can't hold a shallow, hydrogen-like state. A state with no unpaired electron is spin-restricted. Each method has its own state of each charge, which is the lowest that it found, except that one with a spread carrier has to be 0.7 eV lower to count, and one with a carrier trapped elsewhere 0.5 eV. Charges that weren't tried can be lower, as the film itself can trap further carriers. A bond is any contact within 0.45 Å of the covalent radii's sum that no third atom bridges at over 80°. Formation energies have the Fermi level at the method's own valence edge, and exchange atoms with H₂ molecules and O₂ molecules. They leave out what the glass itself gained, where undoing the defect shows a gain. An atom's spin or share is that in its Voronoi cell.", "charges_tried": ["+1", "0", "−1"], "site": "5 of 6", "place_angstrom": [10.38, 7.8, 4.56], "bonds_of_the_O_that_was_there_in_r2scan": "Al at 1.76, Al at 1.79, Al at 1.80 Å", "the_host_cells_atoms_by_number_of_bonds_in_r2scan": {"Al": {"4": 16, "5": 10, "6": 2}, "O": {"2": 27, "3": 42, "4": 1}, "Si": {"4": 12, "5": 2}}, "structure_before_relaxing_made_from_the_r2scan_host": {"lattice_angstrom": [[11.009, -0.311, -0.228], [-0.307, 11.011, 0.206], [-0.23, 0.211, 10.823]], "positions_angstrom": {"Al1": [6.0, 6.7, 10.81], "Al2": [8.06, 6.81, 1.91], "Al3": [0.37, 4.8, 1.29], "Al4": [4.64, 6.06, 7.25], "Al5": [0.9, 2.07, 6.9], "Al6": [4.63, 9.27, 8.98], "Al7": [7.12, 8.75, 8.77], "Al8": [1.11, 8.43, 4.56], "Al9": [6.62, 0.71, 7.56], "Al10": [6.3, 3.85, 6.67], "Al11": [0.59, 6.85, 8.9], "Al12": [0.05, 7.91, 0.75], "Al13": [3.4, 9.08, 6.55], "Al14": [-0.31, 6.62, 5.74], "Al15": [2.68, 6.53, 0.57], "Al16": [4.84, 7.39, 2.57], "Al17": [1.22, 1.0, 9.64], "Al18": [4.71, 1.25, 10.15], "Al19": [0.21, 3.63, 4.38], "Al20": [6.1, 2.86, 4.04], "Al21": [9.0, 5.83, 9.9], "Al22": [4.12, 9.52, 1.2], "Al23": [1.09, 2.27, 1.63], "Al24": [0.47, 10.27, 6.88], "Al25": [3.29, 3.5, 5.77], "Al26": [4.14, 1.19, 2.29], "Al27": [9.71, 8.65, 3.17], "Al28": [2.98, 5.96, 4.7], "O29": [5.08, 4.39, 8.02], "O30": [6.64, 10.28, 4.28], "O31": [3.37, 5.22, 1.55], "O32": [9.57, 10.31, 3.63], "O33": [1.33, 3.64, 0.29], "O34": [3.64, 7.84, 1.3], "O35": [0.73, 3.86, 2.71], "O36": [11.27, 4.82, 8.83], "O37": [3.42, 10.2, 7.92], "O38": [9.53, 7.81, 12.54], "O39": [-0.74, 7.38, 10.05], "O40": [7.59, 7.9, 7.38], "O41": [7.44, 3.87, 5.0], "O42": [5.1, 1.23, 8.37], "O43": [0.92, 9.38, 3.14], "O44": [0.21, 7.14, 7.27], "O45": [4.15, 7.03, 4.07], "O46": [3.03, 1.08, 9.53], "O47": [4.92, 1.11, 3.83], "O48": [6.05, 10.01, 8.21], "O49": [10.23, 1.93, 3.92], "O50": [1.41, 6.71, 4.77], "O51": [5.23, 3.67, 2.74], "O52": [3.39, 5.31, 6.29], "O53": [10.36, 1.86, 0.96], "O54": [8.44, 0.55, 7.99], "O55": [6.32, 5.76, 6.58], "O56": [4.77, 2.99, 10.34], "O57": [8.71, 6.09, 5.76], "O58": [4.83, 5.66, 10.19], "O59": [2.82, 4.45, 9.2], "O60": [7.4, 10.8, 1.78], "O61": [1.57, 0.4, 7.8], "O62": [1.4, 3.33, 5.67], "O63": [1.69, 9.21, 6.05], "O64": [8.33, 5.56, 3.1], "O65": [8.27, 5.51, 8.35], "O66": [9.5, 4.51, 11.1], "O67": [4.2, 7.79, 7.51], "O68": [3.07, 4.32, 4.02], "O69": [7.25, 2.01, 3.01], "O70": [2.05, 7.24, 9.79], "O71": [1.07, 2.61, 8.75], "O72": [1.05, 0.82, 2.86], "O73": [1.0, 6.44, 1.28], "O74": [7.39, 2.65, 7.45], "O75": [6.27, 0.85, 5.9], "O76": [1.58, 0.84, 0.61], "O77": [9.24, 2.78, 9.27], "O78": [4.27, 9.83, 5.28], "O79": [5.08, 3.29, 5.51], "O80": [5.79, 8.08, 9.75], "O81": [0.28, 11.6, 5.72], "O82": [7.87, 8.38, 2.93], "O83": [10.21, 4.68, 4.69], "O84": [-0.73, 11.54, 9.81], "O85": [3.08, 2.0, 6.83], "O86": [10.14, 2.19, 6.81], "O87": [8.45, 9.37, 9.63], "O88": [7.81, 2.2, 0.4], "O89": [6.2, 6.7, 1.74], "O90": [7.98, 6.28, 0.12], "O91": [9.98, 9.68, 7.44], "O92": [5.42, 9.14, 2.36], "O93": [0.95, 9.41, 0.73], "O94": [3.01, 2.53, 2.1], "O95": [3.02, 10.62, 2.09], "O96": [5.51, 1.0, 1.14], "O97": [4.38, 10.29, 10.47], "Si98": [3.69, 4.0, 2.53], "Si99": [7.77, 6.37, 7.09], "Si100": [7.14, 1.33, 1.6], "Si101": [8.93, 2.17, 7.82], "Si102": [6.91, 9.68, 2.84], "Si103": [8.55, 4.94, 4.53], "Si104": [4.4, 4.27, 9.52], "Si105": [9.3, 10.37, 8.72], "Si106": [1.29, 10.52, 1.91], "Si107": [3.41, 0.83, 7.93], "Si108": [1.3, 4.02, 9.49], "Si109": [9.34, 2.64, 0.05], "Si110": [5.34, 10.96, 4.97], "Si111": [10.85, 0.48, 3.82], "H112": [10.38, 7.8, 4.56]}}, "gap_in_hse06_ev": 5.68, "gap_in_r2scan_ev": 4.56, "levels": [{"charges": "+1/0", "above_valence_edge_in_hse06_ev": 4.86, "below_conduction_edge_in_hse06_ev": 0.82, "above_valence_edge_in_r2scan_ev": 3.94, "notes_on_hse06": ["Here the spin changes on the atoms beside the H, and hardly on the H itself."]}, {"charges": "0/−1", "above_valence_edge_in_hse06_ev": 4.52, "below_conduction_edge_in_hse06_ev": 1.16, "above_valence_edge_in_r2scan_ev": 3.75, "notes_on_hse06": ["Here the spin changes on the atoms beside the H, and hardly on the H itself."]}, {"charges": "+1/−1", "above_valence_edge_in_hse06_ev": 4.69, "below_conduction_edge_in_hse06_ev": 0.99, "above_valence_edge_in_r2scan_ev": 3.85}], "vertical_levels": [{"from_charge": "0", "to_charge": "+1", "above_valence_edge_in_hse06_ev": 2.38, "below_conduction_edge_in_hse06_ev": 3.3}], "u_by_charge_in_hse06_ev": {"0": -0.34}, "states_in_hse06": [{"charge": "+1", "unpaired_electrons": 0, "lowest_of_the_charges_tried_at_fermi_levels": "below 4.69 eV", "formation_energy_in_hse06_ev": 1.85, "formation_energy_in_r2scan_ev": 2.86, "correction_included_in_hse06_ev": 0.17, "bonds_of_the_added_H": "Al at 1.69, Al at 1.74 Å", "unpaired_electrons_tried_in_either_method": [0], "starts": {"HSE06": 1, "r²SCAN": 8}, "largest_force_ev_per_angstrom": 0.021, "relaxed_positions_of_atoms_that_moved_over_0.15_angstrom": {"Al1": [6.02, 6.64, 10.57], "Al2": [8.07, 6.8, 1.75], "Al4": [4.7, 6.27, 7.53], "Al5": [0.91, 2.27, 6.95], "Al8": [0.96, 8.3, 4.66], "Al14": [0.56, 5.64, 5.99], "Al16": [4.91, 7.31, 2.44], "Al19": [0.01, 3.63, 4.37], "Al20": [6.23, 2.97, 3.95], "Al21": [9.12, 5.8, 9.78], "Al24": [0.48, 10.43, 6.9], "Al25": [3.72, 3.66, 6.12], "Al28": [3.21, 5.99, 4.7], "O29": [4.83, 3.89, 7.71], "O32": [9.61, 10.19, 3.85], "O36": [11.25, 4.84, 8.99], "O37": [3.37, 10.34, 7.89], "O40": [7.42, 7.89, 7.52], "O41": [7.5, 4.02, 4.95], "O43": [0.79, 9.29, 3.21], "O44": [0.52, 6.8, 7.21], "O45": [4.39, 6.95, 3.99], "O46": [3.01, 1.28, 9.53], "O48": [6.03, 10.11, 8.35], "O50": [1.55, 6.63, 4.76], "O52": [3.53, 5.51, 6.38], "O55": [6.29, 5.68, 6.86], "O56": [4.89, 3.1, 10.3], "O57": [8.44, 6.39, 5.59], "O58": [5.05, 5.7, 9.38], "O62": [1.08, 3.86, 5.87], "O65": [8.53, 5.53, 8.17], "O67": [4.14, 7.98, 7.61], "O68": [3.17, 4.31, 4.16], "O79": [5.26, 3.24, 5.41], "O81": [0.36, 11.77, 5.75], "O85": [2.92, 2.18, 6.81], "O89": [6.19, 6.58, 1.51], "O90": [8.0, 6.27, -0.08], "O97": [4.23, 10.36, 10.47], "Si103": [8.55, 5.2, 4.5], "Si104": [4.41, 4.15, 9.26], "H112": [10.31, 7.71, 4.43]}}, {"charge": "0", "unpaired_electrons": 1, "carriers": "on or beside the defect", "formation_energy_in_hse06_ev": 6.71, "formation_energy_in_r2scan_ev": 6.8, "bonds_of_the_added_H": "Al at 1.71, Al at 1.77 Å", "atoms_with_most_spin": [{"atom": "Al8", "spin": 0.47, "from_the_added_atom_angstrom": 2.5, "bonds": "O at 1.76, O at 1.80, O at 1.81 Å"}], "unpaired_electrons_tried_in_either_method": [1], "starts": {"HSE06": 1, "r²SCAN": 14}, "largest_force_ev_per_angstrom": 0.016, "relaxed_positions_of_atoms_that_moved_over_0.15_angstrom": {"Al8": [1.69, 8.48, 4.44], "Al27": [9.86, 8.64, 3.14], "O32": [9.6, 10.22, 3.82], "O43": [0.76, 9.33, 3.2], "O45": [4.3, 6.81, 4.02], "H112": [10.22, 7.66, 4.49]}}, {"charge": "−1", "unpaired_electrons": 0, "carriers": "on or beside the defect", "lowest_of_the_charges_tried_at_fermi_levels": "above 4.69 eV", "formation_energy_in_hse06_ev": 11.23, "formation_energy_in_r2scan_ev": 10.55, "correction_included_in_hse06_ev": 0.24, "bonds_of_the_added_H": "Al at 1.68, Al at 1.80 Å", "unpaired_electrons_tried_in_either_method": [0, 2], "starts": {"HSE06": 1, "r²SCAN": 18}, "largest_force_ev_per_angstrom": 0.028, "relaxed_positions_of_atoms_that_moved_over_0.15_angstrom": {"Al8": [1.7, 8.38, 4.52], "Al13": [3.33, 8.94, 6.4], "Al27": [9.91, 8.62, 3.16], "Al28": [3.03, 6.19, 4.71], "O32": [9.63, 10.2, 3.82], "O43": [0.82, 9.29, 3.23], "O45": [4.54, 6.55, 3.93], "O50": [1.21, 6.62, 4.63], "O51": [5.14, 3.55, 2.74], "O63": [1.51, 9.24, 6.1], "O75": [6.42, 0.94, 5.83], "O78": [4.35, 9.94, 5.44], "O89": [6.31, 6.75, 1.63], "H112": [10.16, 7.65, 4.51]}}], "notes_on_the_results": {"warnings": ["HSE06 often shares a hole between two O in silica, as at five of our six sites of Al there, where spin resonance finds it on one."]}}